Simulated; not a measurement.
{"formula": "SrCoF5", "space_group": "C2/c", "property": "surface energy and band edges", "of": {"face": "(1 1 -2)", "termination": "F, with F at 0.26 Å, F at 0.72 Å and Sr at 1.30 Å beneath it as cut"}, "method": {"name": "r²SCAN+U (U = 2.3 eV on Co) on a slab", "program": "dft", "known_error": "Magnets with a gap are untested, and on ten faces of other crystals ionisation energies were on average 0.8 eV too low in r²SCAN and 0.4 eV off in HSE06, and up to 1.7 and 1.1 too low. No slab in those tests had a U."}, "notes": ["The slab was started in the crystal's magnetic order, and no other was tried at the face.", "The band edges are the crystal's own, and leave out the face's states in the gap.", "The moments are sizes, for each element's outermost atoms, however deep those lie. Each is within a sphere whose radius is about 0.4 of its atom's shortest bond, so a change in that bond at the face changes the value by that alone.", "The cut breaks 6.1 Sr–F (2.43 to 2.47 Å) and 3.1 Co–F (2.01 Å) bonds per nm², for the two new faces together.", "In the slab's middle, the orbitals that have a U started from the crystal's own filling. Near its faces they went on from a thinner slab's, which had started from that too. The free atoms were slightly shaken. The outer ions' other fillings weren't searched, and one may lie lower.", "The slab is bare and stoichiometric. A learned potential (PET-OMat) chose its cut and starting positions, from which r²SCAN+U relaxed it, with its middle held. A reconstruction may have been missed.", "The remaining notes are on the crystal's structure and ground state.", "In our tests on five chlorides and bromides, the gap in r²SCAN with a U was up to 1.5 eV too narrow. We have tested no fluoride, whose gap may be several eV too narrow.", "r²SCAN+U can choose the wrong magnetic order, or give one to a crystal that really has none."], "caution": "The crystal's structure or ground state is in some doubt; see the notes after the results.", "structure": {"cell": {"a": 9.311, "b": 6.69, "c": 7.828, "beta": 114.82}, "sites": [["Sr", "4e", 0, 0.4514, 0.25], ["Co", "4a", 0, 0, 0], ["F", "4e", 0, 0.0664, 0.25], ["F", "8f", 0.0124, 0.2887, 0.9728], ["F", "8f", 0.2151, 0.0189, 0.6098]], "relaxed_in": "r²SCAN+U (U = 2.3 eV on Co)", "starting_structure": "a calculated one from the Alexandria database", "slab": {"atoms": 84, "thickness_A": 20.3, "surface_cell": {"a": 5.73, "b": 11.47, "gamma": 85.1}}}, "values": {"surface_energy_J_per_m2": 0.44, "ionisation_energy_eV": 8.68, "electron_affinity_eV": 5.99, "gap_at_face_eV": 1.85, "filled_surface_states_above_valence_top_eV": 0.69, "empty_surface_states_below_conduction_bottom_eV": 0.15, "tensile_surface_stress_averaged_over_directions_N_per_m": 0.6, "outer_atoms_move_out_from_slab_middle_A": {"F": -0.1}, "moment_within_spheres_of_topmost_atoms_μB": {"Co": 3.08}, "their_moment_within_spheres_in_the_crystal_μB": {"Co": 3.1}}, "ground_state": {"method": "r²SCAN+U", "program": "dft", "energy_above_hull_meV_per_atom": 0, "magnetic_order": "antiferromagnetic"}, "notes_on_the_results": {"notes": ["A calculation of the band edges in HSE06 failed.", "The remaining notes are on the crystal's structure and ground state.", "Learned potentials relaxed some other structures of this formula and put them higher, and DFT didn't calculate them, so one may still be lower."]}, "run_times": {"this_property": ["The learned potential PET-OMat, first guess at the structure, which DFT may not use (14 atoms): 11 s on 4 vCPUs (AMD EPYC).", "The learned potential PET-OMat, screening and relaxations of candidate slabs, 4 runs: from 89 s (at most 96 atoms, 1 face) to 11 min (at most 96 atoms, 14 faces) on 16 vCPUs (AMD EPYC), summing to 17 min.", "r²SCAN+U relaxation in a fixed cell, 9 runs (spin-polarised): from 24 s (14 atoms, 60 k-points, 5 steps) to 6.0 min (84 atoms, 6 k-points, cell with vacuum, 7 steps) on 16 vCPUs, summing to 18 min.", "r²SCAN+U single point, 13 runs (spin-polarised): from 7 s (14 atoms, 60 k-points) to 2.4 min (84 atoms, 8 k-points, cell with vacuum) on 16 vCPUs, summing to 13 min.", "r²SCAN+U single point with band energies, 3 runs (spin-polarised, cell with vacuum): from 87 s (70 atoms, 9 k-points, bands at 20 k-points) to 4.8 min (84 atoms, 8 k-points, bands at 22 k-points) on 16 vCPUs, summing to 10 min.", "r²SCAN+U single point with band energies (14 atoms, 45 k-points, bands at 1 k-point, spin-polarised): 25 s on 4 vCPUs (Intel Xeon).", "HSE06 single point with band energies (14 atoms, 45 k-points, bands at 2 k-points, spin-polarised): 36 s on 16 vCPUs (AMD EPYC).", "HSE06 single point, with its SCF unconverged (56 atoms, 6 k-points, spin-polarised, cell with vacuum): 23 min on 16 vCPUs (Intel Xeon).", "HSE06 single point, unfinished (56 atoms, 6 k-points, spin-polarised, cell with vacuum): 6.3 h on 16 vCPUs (Intel Xeon).", "HSE06 single point, 2 runs (spin-polarised, cell with vacuum): 7.6 min (28 atoms, 6 k-points) and 72 min (42 atoms, 4 k-points) on 16 vCPUs (AMD EPYC).", "Together these used 143 vCPU-hours.", "These runs were for 3 cuts of its faces together."]}}